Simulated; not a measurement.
{"film": "amorphous Ga–Zn oxide (Ga:Zn = 1:5)", "defect": "one H in an oxygen vacancy", "method": "Plane-wave PAW DFT in VASP 6.6.1, with the potentials In_d, Ga_d_GW, Zn, O and H, at 450 eV, in a periodic amorphous cell of about 72 metal atoms, made self-consistent at the one k-point (¼, ¼, ¼). Each run begins with a rough one in PBEsol, which in a charged cell gives a BRMIX warning, as it starts from neutral atoms. Every run is a single point at a structure that r²SCAN relaxed in our DFT code, in a cell that a learned potential had quenched. A defect's structure is a minimum from a search about one site. It needn't be the lowest there, nor its charge the stable one. The cell has one defect for about 100 O, and a uniform background cancels any charge. Its O are matched to the perfect film's by the least movement, which also names any vacant site, and a distance from the defect is from the nearest of that site and its H. r²SCAN and LAK are meta-GGAs, and HSE06 is a screened hybrid. A hyperfine coupling, as ESR or ENDOR sees it, is between the cell's one unpaired electron and a nucleus, with the atoms at rest, scalar relativity and no spin–orbit coupling. It has an isotropic (Fermi contact) part and a dipolar one, and its principal values include both. The core's polarisation is included for O, and left out for the metals. The nuclear g-factors are 5.586 for ¹H, −0.758 for ¹⁷O, 1.231 for ¹¹⁵In, 1.344 for ⁶⁹Ga and 0.350 for ⁶⁷Zn, from PySCF's table. An atom's spin is that within its own sphere, so the atoms' spins add up to less than one, and H's small sphere holds only about 37% of a neutral H atom's. The spread is the share of the atoms over which the spin lies, by the participation ratio of their spins' sizes. The pattern's standard deviation is that in field of all the ESR lines together, resolved splittings included, from the couplings of all the cell's In, Ga and H, taken as those isotopes, over all directions, at a g of 2 and in a much greater field. It isn't one line's width, and where one nucleus gives most of it, ESR may see separate lines. In, Ga and Zn count as bonded to O within 2.65, 2.35 and 2.5 Å, and to H within 2.45, 2.2 and 2.25, and H to O within 1.3.", "film's_making": "The film is modelled by 7 cubic, periodic and stoichiometric cells of 150 atoms, with no surface and no hydrogen of their own. A learned potential cooled each from a melt, at 30 K/ps from 1,900 to 700 K, at no pressure. Most compositions were cooled more slowly, but those like this one then tend to crystallise. 1 more of this film's cells was dropped for beginning to crystallise. r²SCAN relaxed the cells to zero pressure, though a cube keeps a shear stress of about 1 GPa, and aged them: it put a vacancy (neutral, and +2) or a proton at each O, or a hydride beside each metal atom, relaxed, undid that and relaxed again, and kept any form that was over 0.04 eV lower with no O–O or metal–metal bond. A wider search can still find lower ones. A sputtered or ALD film isn't made so, and its structure may differ.", "known_errors": "Such a form is almost never the stable one, and many sites have none. Of about 2,100, 99% lay over the mean of the two neighbouring charges in HSE06, and a neutral H atom by 1.7 to 3.2 eV. In eight small radicals in r²SCAN, each element's largest principal values were on average within 3% of those of PySCF with all electrons. In another, whose spin lies in a p orbital of O, r²SCAN's isotropic part there was 50% too large, and HSE06's 4%. At a Zn with spin in its d shell, the core's term that is left out can exceed the isotropic coupling. In six defects' cells in r²SCAN, four k-points moved the largest isotropic coupling by at most 3%, though in three the gap closed, so a larger cell, which wasn't tried, might not hold the electron so. LAK's and HSE06's values are at r²SCAN's structure, and would differ at their own. No second code has repeated a film.", "lab_check": "Against the largest principal values at ten nuclei, of interstitial Zn in ZnSe, H in CaF₂, muonium in MgO and the radicals ZnH, GaO and InO, HSE06's median miss was 5%, with eight within 30%, which passes our bars of 15% and three quarters. r²SCAN's was 5%, and LAK's 6%. But the only Ga and In among them, in GaO and InO, were 46 and 68% too small in HSE06, 30 and 44% in r²SCAN, and 10 and 12% in LAK. We found no measured coupling of a vacancy, or in a film.", "series": "Hyperfine couplings: single H atoms in oxygen vacancies in amorphous Ga–Zn oxide (Ga:Zn = 1:5)", "cell": {"name": "cell 2, site 108, from a later search", "atoms_with_no_defect": "Ga12 Zn60 O78", "side_Å": 12.43, "film's_density_g/cm³": 5.27}, "charge": "0", "hydrogen_is": "H on metal", "metals_about_the_vacant_site_in_the_perfect_film": "Zn4", "atoms_within_4_Å_of_the_defect_or_described_below,_by_their_numbers_in_this_cell,_xyz_in_Å": "the vacant site: 0.67 -0.90 -1.05; H 149: 0.00 0.00 0.00; Zn 43: -0.73 0.49 -1.38; Zn 16: -0.08 -2.55 -1.64; Zn 69: 2.11 -1.30 -2.47; Zn 20: 0.51 -1.83 1.21; Zn 17: -0.14 0.49 2.26; O 108: -0.99 -2.65 0.11; O 100: -2.53 -0.38 -1.25; O 117: 2.26 -1.10 1.39; O 123: 1.36 1.62 1.96; O 127: -0.49 3.00 -0.28; O 94: -1.88 1.27 2.06; O 77: -1.18 -2.21 -3.14; O 114: -0.53 -1.30 2.90; O 148: -0.15 1.78 -2.71; Zn 68: 1.40 2.92 0.38; O 132: 2.14 0.01 -3.84; Ga 11: -1.95 2.54 0.77; Zn 27: 2.99 0.62 1.27; O 81: 0.85 -4.26 -1.66; Zn 63: -2.82 -1.99 -0.20; O 93: 3.81 0.50 -0.58; O 90: 3.25 -2.87 -2.69; O 146: 1.26 -3.66 1.49; Zn 14: 2.08 -4.35 -0.14; Zn 58: 4.52 -2.96 -4.21", "about_this_form": ["The perfect film here is a lower form of the cell, to which the search for this defect led."], "electrons": "one more than O²⁻, OH⁻, H⁻ and H₂ need", "spin's_spread": {"r²SCAN": 0.051, "LAK": 0.05, "HSE06": 0.043}, "atom_with_the_most_spin_in_its_sphere": {"r²SCAN": "Zn 69", "LAK": "Zn 69", "HSE06": "Zn 69"}, "nuclei,_which_are_any_H_and_the_atoms_with_the_most_spin_or_contact_density": [{"nucleus": "¹H of atom 149", "neighbours_(and_how_many_O_each_metal_has)": "Zn at 1.64 Å (2 O), Zn at 2.25 Å (4 O); nearest O at 2.83 and 2.85 Å", "spin_in_s,_p_and_d": {"r²SCAN": "0.021 0.000 0.000", "LAK": "0.021 0.000 0.000", "HSE06": "0.019 0.000 0.000"}, "isotropic_coupling_MHz": {"r²SCAN": 82.8, "LAK": 81.4, "HSE06": 72.4}, "principal_values_MHz": {"r²SCAN": [80.5, 81.3, 86.5], "LAK": [79.2, 80.0, 85.1], "HSE06": [69.8, 70.6, 76.8]}}, {"nucleus": "⁶⁷Zn of atom 69", "neighbours": "O at 1.89 and 1.95 Å; nearest metal Zn at 2.65 Å", "from_the_defect_Å": 2.07, "in_the_perfect_film": "O at 1.96, 2.00, 2.13 and 2.14 Å; nearest metal Zn at 2.98 Å", "moved_from_there_Å": 0.81, "spin_in_s,_p_and_d": {"r²SCAN": "0.095 0.065 0.008", "LAK": "0.099 0.069 0.006", "HSE06": "0.102 0.066 0.009"}, "isotropic_coupling_MHz": {"r²SCAN": 436, "LAK": 435, "HSE06": 452}, "principal_values_MHz": {"r²SCAN": [424, 428, 456], "LAK": [423, 427, 457], "HSE06": [440, 443, 474]}}, {"nucleus": "⁶⁷Zn of atom 16", "neighbours": "O at 1.89, 1.94 and 1.98 Å; nearest metal Zn at 2.65 Å", "from_the_defect_Å": 1.91, "in_the_perfect_film": "O at 1.91, 1.93, 1.97 and 2.05 Å; nearest metal Zn at 2.83 Å", "moved_from_there_Å": 0.18, "spin_in_s,_p_and_d": {"r²SCAN": "0.038 0.048 0.015", "LAK": "0.038 0.050 0.013", "HSE06": "0.042 0.051 0.013"}, "isotropic_coupling_MHz": {"r²SCAN": 168, "LAK": 163, "HSE06": 180}, "principal_values_MHz": {"r²SCAN": [157, 160, 188], "LAK": [150, 153, 184], "HSE06": [169, 171, 201]}}, {"nucleus": "¹⁷O of atom 77", "neighbours_(and_how_many_O_each_metal_has)": "Ga at 1.79 Å (4 O), Zn at 1.89 Å (3 O), Zn at 1.97 Å (4 O)", "from_the_defect_Å": 3.08, "in_the_perfect_film": "Ga at 1.79 Å (4 O), Zn at 1.91 Å (4 O), Zn at 1.96 Å (4 O)", "moved_from_there_Å": 0.03, "spin_in_s,_p_and_d": {"r²SCAN": "0.005 0.052 0.000", "LAK": "0.005 0.053 0.000", "HSE06": "0.005 0.049 0.000"}, "isotropic_coupling_MHz": {"r²SCAN": -40.0, "LAK": -41.7, "HSE06": -40.4}, "principal_values_MHz": {"r²SCAN": [-29.4, -29.6, -60.9], "LAK": [-31.7, -31.9, -61.5], "HSE06": [-30.2, -30.5, -60.5]}}, {"nucleus": "¹⁷O of atom 132", "neighbours_(and_how_many_O_each_metal_has)": "Zn at 1.89 Å (2 O), Zn at 2.00 Å (4 O), Zn at 2.02 Å (4 O), Zn at 2.04 Å (4 O)", "from_the_defect_Å": 3.28, "in_the_perfect_film": "Zn at 1.98 Å (4 O), Zn at 2.00 Å (4 O), Zn at 2.00 Å (4 O), Zn at 2.02 Å (4 O)", "moved_from_there_Å": 0.12, "spin_in_s,_p_and_d": {"r²SCAN": "0.004 0.045 0.000", "LAK": "0.005 0.050 0.000", "HSE06": "0.005 0.042 0.000"}, "isotropic_coupling_MHz": {"r²SCAN": -39.0, "LAK": -40.8, "HSE06": -39.5}, "principal_values_MHz": {"r²SCAN": [-29.7, -29.8, -57.5], "LAK": [-31.3, -31.6, -59.6], "HSE06": [-30.6, -30.8, -57.1]}}, {"nucleus": "⁶⁷Zn of atom 43", "neighbours": "O at 1.95 and 2.00 Å; H at 1.64 Å; nearest metal Ga at 3.08 Å", "from_the_defect_Å": 1.64, "in_the_perfect_film": "O at 1.93, 1.96 and 2.00 Å; nearest metal Zn at 2.92 Å", "moved_from_there_Å": 0.47, "spin_in_s,_p_and_d": {"r²SCAN": "-0.003 0.006 0.007", "LAK": "-0.004 0.005 0.007", "HSE06": "-0.003 0.007 0.005"}, "isotropic_coupling_MHz": {"r²SCAN": -13.3, "LAK": -16.9, "HSE06": -12.5}, "principal_values_MHz": {"r²SCAN": [-9.8, -14.2, -15.9], "LAK": [-13.2, -18.0, -19.4], "HSE06": [-9.0, -13.5, -14.9]}}, {"nucleus": "⁶⁷Zn of atom 58", "neighbours": "O at 1.92, 1.94, 1.98 and 2.21 Å; nearest metal Zn at 2.82 Å", "from_the_defect_Å": 5.4, "in_the_perfect_film": "O at 1.92, 1.93, 1.98 and 2.37 Å; nearest metal Zn at 2.82 Å", "moved_from_there_Å": 0.24, "spin_in_s,_p_and_d": {"r²SCAN": "0.003 0.002 0.001", "LAK": "0.003 0.002 0.001", "HSE06": "0.002 0.002 0.001"}, "isotropic_coupling_MHz": {"r²SCAN": 12.6, "LAK": 11.1, "HSE06": 10.5}, "principal_values_MHz": {"r²SCAN": [11.9, 12.1, 13.9], "LAK": [10.3, 10.5, 12.4], "HSE06": [10.0, 10.0, 11.6]}}], "ESR_pattern's_standard_deviation_mT": {"whole": {"r²SCAN": 1.6, "LAK": 1.5, "HSE06": 1.3}, "without_the_nucleus_that_adds_most": {"r²SCAN": 0.5, "LAK": 0.4, "HSE06": 0.4}}, "run_times": ["r²SCAN single point with spin, and hyperfine couplings, in VASP (150 atoms): 1,528 s on 16 vCPUs (AMD EPYC).", "LAK single point with spin, and hyperfine couplings, in VASP (150 atoms): 1,631 s on 16 vCPUs (AMD EPYC).", "HSE06 single point with spin, and hyperfine couplings, in VASP (150 atoms): 2,550 s on 32 vCPUs (AMD EPYC)."]}